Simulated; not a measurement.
{"molecule": "HfCl2", "what": "The cross section and rate for the ionisation of hafnium dichloride by electrons, with its polarisability, in the gas", "formula": "Cl2Hf", "about": "Each species is calculated as one molecule in vacuum, in its lowest form found. Molecules are chosen to fill series, and some have never been made.", "series": ["The ions of MCl2, in the gas", "The ions of HfClX, in the gas", "The ions of HfX2, in the gas", "The ions of HfCpₙCl2, in the gas", "The ions of HfCp₂₋ₙClₙ, in the gas", "The ions of HfHₙCl2, in the gas", "The ions of HfH₂₋ₙClₙ, in the gas", "The ions of HfMe₂₋ₙClₙ, in the gas", "The ions of HfFₙCl2, in the gas", "The ions of HfF₂₋ₙClₙ, in the gas", "The ions of HfClₙ, in the gas", "The ions of HfCl2Brₙ, in the gas", "The ions of HfCl₂₋ₙBrₙ, in the gas", "The ions of HfCl₂₋ₙIₙ, in the gas", "The ions of HfCl2(NH2)ₙ, in the gas", "The ions of HfCl₂₋ₙ(NH2)ₙ, in the gas", "The ions of HfCl2(NMe2)ₙ, in the gas", "The ions of HfCl₂₋ₙ(NMe2)ₙ, in the gas", "The ions of HfCl2(OH)ₙ, in the gas", "The ions of HfCl₂₋ₙ(OH)ₙ, in the gas", "The ions of HfCl2(OMe)ₙ, in the gas", "The ions of HfCl₂₋ₙ(OMe)ₙ, in the gas", "The ions of HfCl₂₋ₙ(OEt)ₙ, in the gas"], "method": {"structure": "The lowest form found of the neutral, a singlet, from starts that the learned potential OrbMol-v2 proposed. It was relaxed in ωB97X-D3(BJ), in PySCF.", "cross_section": "The binary-encounter-Bethe (BEB) model of Kim and Rudd (Phys. Rev. A 50, 3954), a formula with no fitted constant, on the binding and kinetic energies of Hartree–Fock orbitals from PySCF 2.15.1. Those are in def2-TZVP. The level with the largest share (93%) of the orbital that ωB97X-D3(BJ)'s ion lacks is moved to ωB97M-V's vertical ionisation energy, as is any that lies above that, and the others keep Hartree–Fock's energies, which are often too deep. The rates depend strongly on those levels, so they're rougher than the peak. It's the total over all the ions that a collision gives, but leaves out excitation followed by autoionisation. Orbitals of like energies are listed together. Atoms beyond Ne have that basis uncontracted, and SBKJC core potentials, after Huo and Kim (Chem. Phys. Lett. 319, 576). Ionisation from those cores is left out.", "on_G₀W₀'s_levels": "The same sum, on ωB97X-D3(BJ)'s orbitals in that basis, with their binding energies from PySCF's G₀W₀ (density-fitted, by analytic continuation), and with no level moved. Each estimates a band of the photoelectron spectrum, without spin–orbit coupling, though beyond about 20 eV a real band often breaks up into satellites. Levels that DFT puts deeper than 40 eV only keep DFT's energies, and are marked so. A level's make-up is Löwdin's, in the free atoms' orbitals. Each spin has levels of its own, which only roughly stand for the ion's multiplets.", "dipole_and_polarisability": "ωB97M-V without its VV10 term, in PySCF, with all electrons in x2c-TZVPPall and diffuse functions. The polarisability is the electronic part alone, from the dipole in small static fields."}, "checks_against_measurements": ["On 1 measured peak cross section of a transition metal's compound, BEB on Hartree–Fock's levels is off by 0.30 Å² (2.0%), but that is too few to judge. BEB on G₀W₀'s levels is off by 9.7%.", "The rates, and the cross sections away from the peak, aren't checked.", "On 23 measured first photoelectron bands of transition metals' compounds (mostly closed shells), G₀W₀ is off by a mean of 0.25 eV (2.6%) and at most 0.7 eV, which passes the limit of 5% that was set beforehand. Their deeper levels aren't checked.", "On 16 measured polarisabilities (of hydrides, halides, three metallocenes and OsO4), ωB97M-V is off by a mean of 0.31 Å³ (3.6%), which passes the limit of 6% that was set beforehand, as do its trends. It had no case like this one, so this counts as unchecked."], "doubts": ["Some of these results are doubtful; see the notes after them."], "vertical_ionisation_energy_eV": {"ωB97M-V": 8.28, "PBE0-D3(BJ)": 8.09, "r²SCAN-D4": 8.15, "B2GP-PLYP-D3(BJ)": 8.03, "CCSD(T)": 8.15}, "Hartree–Fock_orbitals_[binding_eV,kinetic_eV,electrons]": [[8.4, 22.2, 2, "moved to the ionisation energy"], [12.7, 22.2, 4], [12.9, 24.7, 2], [13.1, 22.8, 4], [14.9, 24.1, 2], [28.8, 16.6, 2], [29.4, 14.8, 2], [45.8, 43.5, 4], [46.3, 43.0, 2], [82.7, 33.2, 2]], "BEB_cross_section_Å²": {"10 eV": 0.452, "12 eV": 0.947, "15 eV": 2.45, "20 eV": 5.28, "30 eV": 8.49, "50 eV": 10.7, "70 eV": 10.9, "100 eV": 10.4, "200 eV": 7.93, "500 eV": 4.54, "1000 eV": 2.72}, "its_peak": {"eV": 65, "Å²": 11.0}, "BEB_rate_coefficient_for_Maxwellian_electrons_m³_per_s": {"kT = 2 eV": {"value": 5.6e-16, "with_the_methods'_highest_and_lowest_ionisation_energies": [5.6e-16, 6.4e-16]}, "kT = 3 eV": {"value": 3.6e-15, "with_the_methods'_highest_and_lowest_ionisation_energies": [3.6e-15, 3.9e-15]}, "kT = 5 eV": {"value": 2e-14, "with_the_methods'_highest_and_lowest_ionisation_energies": [2e-14, 2.1e-14]}, "kT = 10 eV": {"value": 8.9e-14, "with_the_methods'_highest_and_lowest_ionisation_energies": [8.9e-14, 9.2e-14]}}, "on_G₀W₀'s_levels": {"G₀W₀_levels_[binding_eV,kinetic_eV,electrons,make-up]": [[7.9, 20.1, 2, "55% Hf 6s, 42% Hf 5d"], [12.2, 22.4, 4, "98% Cl 3p"], [12.3, 26.0, 2, "97% Cl 3p"], [12.6, 22.6, 4, "84% Cl 3p"], [14.1, 24.4, 2, "80% Cl 3p"], [24.4, 16.5, 2, "98% Cl 3s"], [25.0, 15.0, 2, "80% Cl 3s"], [42.6, 43.5, 6, "99% Hf 5p", "DFT's"], [75.0, 33.7, 2, "99% Hf 5s", "DFT's"]], "BEB_cross_section_Å²": {"8 eV": 0.0224, "10 eV": 0.641, "12 eV": 1.2, "15 eV": 3.16, "20 eV": 6.19, "30 eV": 9.64, "50 eV": 11.9, "70 eV": 12.1, "100 eV": 11.3, "200 eV": 8.6, "500 eV": 4.88, "1000 eV": 2.92}, "its_peak": {"eV": 62, "Å²": 12.1}, "BEB_rate_coefficient_for_Maxwellian_electrons_m³_per_s": {"kT = 2 eV": 7.6e-16, "kT = 3 eV": 4.6e-15, "kT = 5 eV": 2.4e-14, "kT = 10 eV": 1e-13}, "agreement": "Its first level, at 7.92 eV, is 3% below ωB97M-V's vertical ionisation energy without its spin–orbit shift. Its peak is 11% above that on Hartree–Fock's levels, and its rate at kT = 3 eV is 28% above theirs."}, "in_ωB97M-V": {"dipole_moment_D": 0.38, "mean_polarisability_Å³": 12.6}, "atoms_in_ωB97X-D3(BJ)_Å": "Hf 0.000 0.000 0.000; Cl 2.238 -0.137 0.616; Cl -2.035 0.442 -1.034", "notes_on_the_results": {"doubts": ["In the reference determinant of CCSD(T), HfCl2 is a mixture of spins (⟨S²⟩ is 0.51, against 0.00 for a pure singlet), which makes CCSD(T) and B2GP-PLYP-D3(BJ) less sure."]}, "run_times": ["ωB97X-D3(BJ) relaxations of a neutral species, with its vibrations, and its single points in four functionals and with spin–orbit coupling, and its ions at that structure, its Hartree–Fock orbitals and its dipole in small fields, in PySCF (3 atoms): 482 s on 4 vCPUs (AMD EPYC).", "ωB97X-D3(BJ) single points of a neutral and its cation, with the neutral's Hartree–Fock orbitals and G0W0 levels, in PySCF (3 atoms): 98 s on 4 vCPUs (AMD EPYC)."]}